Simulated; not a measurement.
{"formula": "HoPt2Si2", "space_group": "P4/nmm", "property": "electric field gradients and quadrupole couplings", "method": {"name": "r²SCAN", "program": "our DFT code", "known_error": "These runs use's own PAW data, which differ from the ground state's."}, "notes": ["The gradients are for atoms at rest. Vzz is the tensor's principal value of largest size. A site's number counts its element's sites in the structure's order.", "Spin–orbit coupling is left out, which can move the gradients at and beside Pt. In our tests it moved some heavy elements' by next to nothing, and Bi's in Bi₂Se₃ by over half.", "In our tests on five metals of lanthanides with 4f in the core, each relaxed in both codes, our DFT code's and VASP's gradients at atoms other than the lanthanide and Pt differed by up to a quarter, and small ones and their asymmetries by more.", "The remaining notes are on the crystal's structure and ground state.", "Ho is calculated as trivalent, with its 4f electrons held in the core, so their moment and levels are left out. Its PAW file is pslibrary's, regenerated with an added f projector that was set by agreement with VASP.", "The ground state's values with spin–orbit coupling are our DFT code's without it, plus the changes that VASP finds in r²SCAN, since our DFT code can't add it with our PAW files that hold 4f electrons in the core."], "caution": "Some of these results are doubtful; see the notes after them.", "values": {"sites": {"Ho": {"Vzz_1e21_V_per_m2": null}, "Pt1": {"Vzz_1e21_V_per_m2": -8.41, "asymmetry": 0.0, "Vzz_axis": "along c"}, "Pt2": {"Vzz_1e21_V_per_m2": 1.15, "asymmetry": 0.0, "Vzz_axis": "along c (towards a neighbouring Si)"}, "Si1": {"Vzz_1e21_V_per_m2": -2.21, "asymmetry": 0.0}, "Si2": {"Vzz_1e21_V_per_m2": -0.86, "asymmetry": 0.0}}}, "structure": {"origin_choice": 2, "cell": {"a": 4.15, "c": 9.864}, "sites": [["Ho", "2c", 0.25, 0.25, 0.2524], ["Pt", "2a", 0.75, 0.25, 0], ["Pt", "2c", 0.25, 0.25, 0.6252], ["Si", "2b", 0.75, 0.25, 0.5], ["Si", "2c", 0.25, 0.25, 0.8655]], "relaxed_in": "r²SCAN", "starting_structure": "a calculated one from the Materials Project"}, "ground_state": {"method": "r²SCAN", "program": "our DFT code", "energy_above_hull_meV_per_atom": 0, "magnetic_order_without_4f_moments": "none"}, "notes_on_the_results": {"notes": ["In 10²¹ V/m², Vzz comes out as +5.9 (asymmetry 0.00) at Ho. That isn't given as a value, since the 4f electrons are frozen as a round shell, which leaves out their own gradient.", "At Pt2, a coarser mesh of k-points changes the gradient by 6%.", "By Löwdin's projections in our DFT code, Pt1's d orbitals hold 8.98 electrons, and dxy + dx²−y² − (dxz + dyz)/2 − dz² is −0.01, with z along the axis of Vzz; Pt2's d orbitals hold 8.92 electrons, and dxy + dx²−y² − (dxz + dyz)/2 − dz² is −0.03, with z along the axis of Vzz. These counts move charge from anions to cations, so they compare only between sites with like neighbours, and to about 0.03 electron. A positive imbalance makes Vzz more positive, but uneven p orbitals, which aren't counted, often outweigh it.", "The gradient at Pt1 and Pt2 is what is left of large parts that cancel.", "At Si1 and Si2, a coarser mesh of k-points may change the gradient by up to a quarter, or by 0.04 × 10²¹ V/m² where it is small.", "We haven't compared a gradient at Pt1 and Pt2 with measurement, so the known error doesn't cover it."]}, "run_times": {"this_property": ["Our DFT code, r²SCAN single point with electric field gradients (10 atoms, 2,352 k-points): 66 s on 4 vCPUs (Intel Xeon).", "Our DFT code, r²SCAN single point with electric field gradients on a coarser k-mesh as a check (10 atoms, 1,152 k-points): 23 s on 4 vCPUs (Intel Xeon).", "Our DFT code, r²SCAN single point (10 atoms, 576 k-points): 18 s on 4 vCPUs (AMD EPYC).", "Together these used 7.1 vCPU-minutes."]}}